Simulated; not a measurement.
{"formula": "EuCo2Si2", "space_group": "I4/mmm", "property": "magnetic ordering temperature, exchange couplings and magnons", "method": {"name": "r²SCAN+U (U = 5.4 eV on Eu) linear response, with a classical Monte Carlo", "program": "The DFT code and UppASD 6.0.2"}, "notes": ["The spins are turned slightly, with all the electrons free to relax, and the energy is mapped on E = −Σ J e·e over pairs of unit vectors, so a positive J favours parallel spins.", "The model leaves out anisotropy, which can hold a collinear order against a small gain.", "The Curie–Weiss temperature is much rougher than an ordering temperature, and can have the wrong sign where couplings compete.", "A coupling's neighbours are the number of such pairs that an atom of its first site has, on average.", "The remaining notes are on the crystal's structure and ground state.", "r²SCAN puts Eu's filled 4f levels too high, which narrows the gap of a compound of divalent Eu or closes it, and its volume can be 5% too small. It also binds trivalent Eu too weakly, by about 0.6 eV for each Eu atom beyond its usual error, in our test against measurement.", "r²SCAN can choose the wrong magnetic order in a metal."], "caution": "Some of these results are doubtful; see the notes after them.", "values": {"curie_temperature_K": null, "mean_field_temperature_K": null, "curie_weiss_temperature_K": 27, "model_keeps_the_order": false, "magnon_bandwidth_meV": null, "mean_spins_with_what_they_induce_μB": {"Eu": 7.11}, "chief_couplings": [{"pair": "Eu–Eu", "distance_Å": 3.89, "neighbours": 4, "J_meV": -0.89}, {"pair": "Eu–Eu", "distance_Å": 5.5, "neighbours": 4, "J_meV": 2.35}, {"pair": "Eu–Eu", "distance_Å": 5.74, "neighbours": 8, "J_meV": -0.29}, {"pair": "Eu–Eu", "distance_Å": 7.78, "neighbours": 4, "J_meV": -0.48}, {"pair": "Eu–Eu", "distance_Å": 9.67, "neighbours": 8, "J_meV": 0.19}, {"pair": "Eu–Eu", "distance_Å": 10.09, "neighbours": 2, "J_meV": 0.33}, {"pair": "Eu–Eu", "distance_Å": 11.13, "neighbours": 16, "J_meV": 0.12}]}, "structure": {"cell": {"a": 3.89, "c": 10.087}, "sites": [["Eu", "2a", 0, 0, 0], ["Co", "4d", 0, 0.5, 0.25], ["Si", "4e", 0, 0, 0.3636]], "relaxed_in": "r²SCAN", "starting_structure": "a calculated one from the Materials Project"}, "ground_state": {"method": "r²SCAN", "program": "dft", "energy_above_hull_meV_per_atom": 0, "magnetic_order": "ferromagnetic", "kind_of_order_is_decided_in_this_method": false}, "notes_on_the_results": {"notes": ["Europium's couplings are weak, so they can be sensitive to the PAW data, to the U, and to the orbitals on which that acts, which here are orthogonalised pseudo-atomic ones.", "In this calculation it is a metal.", "All of one atom's couplings add up to: Eu +6.99 meV. The model fades them out between 12 and 24 Å, and each sum is of the faded ones, though the chief couplings are given whole. Couplings that aren't listed change these sums markedly.", "Cooled in UppASD, the model ends in a spiral or canted state, 2.6 meV per spin below this order. That gain is 42.5% of the cooled state's energy. In that state the Eu–Eu pairs at 3.89 Å that are parallel in this order have a mean cosine of −1.00, and the Eu–Eu pairs at 5.74 Å that are parallel in this order have a mean cosine of 0.00.", "In a classical Monte Carlo (UppASD) the cooled state orders at 34 K, against 47 K in mean field. Since that state isn't the collinear order that was calculated, neither of its temperatures is given as a value. Couplings from small turns may not hold so far from the calculated order, so they suggest only that turning some spins would lower it.", "The response is on a k-mesh of 1,125 points, with a smearing of 0.1 eV.", "A metal's distant couplings converge slowly. In our test on 142 metals of up to 16 atoms, by the force theorem, a k-mesh 1.5 times as fine, with the couplings faded out by 36 Å, changed the mean-field temperature by a median 1%. It changed those stiffnesses and magnon speeds that we would give as values by a median 3%, and one in ten by over 14%, and it reversed the order's stability against small turns in 9 of the metals.", "The remaining notes are on the crystal's structure and ground state.", "The magnetic order is undecided, since the lowest states are too close to rank with confidence."]}, "run_times": {"this_property": ["r²SCAN+U single point (5 atoms, 200 k-points, spin-polarised, light settings): 8 s on 4 vCPUs (AMD EPYC).", "r²SCAN+U single point with exchange couplings (5 atoms, 1,125 k-points, spin-polarised): 27 min on 4 vCPUs (Intel Xeon).", "UppASD, classical Heisenberg Monte Carlo temperature scan with the model's ground state (1 spin and 382 couplings per cell, supercells of some thousands of spins): 7.9 min on 2 vCPUs (AMD EPYC).", "Together these used 2.1 vCPU-hours."]}}